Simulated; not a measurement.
{"formula": "PbAcO2Br", "space_group": "I4mm", "property": "orbital make-up of the electronic states", "method": {"name": "r²SCAN+rVV10, with Löwdin's projections of the states", "program": "our DFT code", "known_error": "In our tests on 61 crystals, our DFT code and VASP agreed within 0.05 eV on a centre and 1 point on a share nine times in ten, but another choice of orbitals often changes a share by 10 to 60% of itself, and typically moves a centre by 0.1 eV, or by 0.3 for an early metal's d and 0.7 for a metal's p."}, "notes": ["Our DFT code projects the states on free atoms' orbitals, made orthogonal by Löwdin's method, and our own script averages over energy, so counts and shares are approximate.", "A shell's centre is the mean energy of the middle 80% of its filled states, over all its element's atoms, and its marks are the means around their 10% and 90% points. Its count includes its share of the bonds, so a formally empty shell has one too.", "What a shell has below the lowest energy that is counted, as in the 2s bands of N, O and F, is left out, so its count can be short.", "Energies are from the valence-band top, and states are counted down to −12 eV, or −17 for Pb 6s. A shell may have gaps between its marks, so its centre is a mean and needn't be a level. Weight in a distant band can pull a mark far out, and the centre too.", "The shares of the highest filled and the lowest empty state are means over any states that are degenerate with them. Those within 0.3 eV can differ, since a flatter band nearby can outweigh that state.", "The rest of the states lies in shells that aren't named, such as most elements' outer s, or in no orbital, as between the atoms. Most metals' empty p shells aren't projected on, so their neighbours' counts and shares take in part of that weight.", "The d shell of Ac is wide enough to take in part of the neighbours' states, so its weight in the filled states can be too high.", "The f shell of Ac is empty in the free atom, so its count is mixed in from other states, and its weight in the filled states depends much on the projection.", "These states are calculated without spin–orbit coupling, which would split Br 4p and Pb 6p.", "The remaining notes are on the crystal's structure and ground state.", "The gap in r²SCAN+rVV10 is typically 20 to 30% too narrow, by our tests.", "With spin–orbit coupling a gap in r²SCAN+rVV10 is usually too narrow, so it needn't be nearer the real one than the gap without."], "structure": {"cell": {"a": 4.176, "c": 12.914}, "sites": [["Pb", "2a", 0, 0, 0], ["Ac", "2a", 0, 0, 0.3165], ["O", "4b", 0, 0.5, 0.4106], ["Br", "2a", 0, 0, 0.6788]], "relaxed_in": "r²SCAN+rVV10", "starting_structure": "a calculated one from the Alexandria database"}, "values": {"filled_shells": {"Pb 6s": {"electrons_per_atom": 1.7, "centre_eV": -5.3, "lower_mark_eV": -7.1, "upper_mark_eV": -0.4}, "Pb 6p": {"electrons_per_atom": 1.1, "centre_eV": -2.3, "lower_mark_eV": -3.3, "upper_mark_eV": -0.5}, "Ac 6d": {"electrons_per_atom": 1.2, "centre_eV": -2.37, "lower_mark_eV": -5.3, "upper_mark_eV": -0.9}, "Ac 5f": {"electrons_per_atom": 0.5, "centre_eV": -2.05, "lower_mark_eV": -5.9, "upper_mark_eV": -0.5}, "O 2p": {"electrons_per_atom": 4.8, "centre_eV": -1.59, "lower_mark_eV": -3.7, "upper_mark_eV": -0.5}, "Br 4p": {"electrons_per_atom": 5.3, "centre_eV": -2.24, "lower_mark_eV": -3.2, "upper_mark_eV": -1.1}}, "shares_within_0.3_eV_of_the_valence_band_top_percent": {"O 2p": 57, "Pb 6s": 18, "Pb 6p": 9, "Br 4p": 8, "Ac 5f": 4, "Ac 6d": 3, "the rest": 2}, "shares_within_0.3_eV_of_the_conduction_band_bottom_percent": {"Pb 6p": 58, "Ac 6d": 8, "Pb 6s": 3, "Br 4p": 3, "O 2p": 2, "the rest": 26}, "shares_of_the_highest_filled_state_percent": {"O 2p": 58, "Pb 6s": 20, "Pb 6p": 9, "Br 4p": 7, "Ac 5f": 4, "the rest": 2}, "shares_of_the_lowest_empty_state_percent": {"Pb 6p": 65, "Ac 6d": 2, "Pb 6s": 1, "the rest": 31}}, "ground_state": {"method": "r²SCAN+rVV10", "program": "our DFT code", "energy_above_hull_meV_per_atom": 23, "magnetic_order": "none"}, "run_times": {"this_property": ["Our DFT code, r²SCAN+rVV10 single point with density of states (5 atoms, 7×7×7 k-mesh, 14×14×14 k-mesh for the density of states): 9 s on 16 vCPUs (AMD EPYC)."]}}